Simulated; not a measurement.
{"formula": "Ba4PbS5", "space_group": "I4", "property": "spin–orbit splittings at the band edges", "method": {"name": "r²SCAN with spin–orbit coupling", "program": "dft", "known_error": "In our tests on 11 semiconductors with no atom heavier than tellurium, r²SCAN's split-off energies were typically 5% under the measured ones (in Carrier and Wei, arXiv:cond-mat/0403409), while its gaps are usually too narrow, and its spin splittings have had only one test against measurement (Sakano et al., arXiv:1205.3005)."}, "notes": ["The bands, and so the gap, were made self-consistent with spin–orbit coupling, with no atom moved.", "Coordinates of k are in the reciprocal axes of the conventional cell.", "The remaining notes are on the crystal's structure and ground state.", "The gap in r²SCAN+rVV10 is typically 20 to 30% too narrow, by our tests."], "structure": {"cell": {"a": 9.964, "c": 6.353}, "sites": [["Ba", "8c", 0.1004, 0.2985, 0], ["Pb", "2a", 0, 0, 0.4791], ["S", "2a", 0, 0, 0.0476], ["S", "8c", 0.0975, 0.2948, 0.4992]], "relaxed_in": "r²SCAN+rVV10", "starting_structure": "a calculated one from the Alexandria database"}, "values": {"r²SCAN_gap_without_the_coupling_eV": 2.61, "r²SCAN_gap_with_the_coupling_eV": 2.59, "valence_top_at": "near k = (0.46, 0.04, 0.5)", "conduction_bottom_at": "zone-boundary point k = (1, 0, 0)", "valence_spin_splitting_meV": 1, "valence_spin_splitting_coefficient_α_eV_Å": "under 0.05", "conduction_spin_splitting_meV": 0, "conduction_spin_splitting_coefficient_α_eV_Å": "under 0.05"}, "ground_state": {"method": "r²SCAN+rVV10", "program": "dft", "energy_above_hull_meV_per_atom": 4, "magnetic_order": "none"}, "notes_on_the_results": {"notes": ["Without the coupling, neither edge is a threefold level that lies clear of the other bands, so no split-off energy is given.", "Spins at the valence edge: the band's two branches lie within 1 meV of each other. Near the zone-boundary point k = (0.5, 0, 0.5) they have no splitting that is linear in k, or one with a coefficient under 0.05 eV Å. The fit gives about 0.023, which is too small to be resolved here.", "Spins at the conduction edge: the band's two branches lie within 1 meV of each other. Near the zone-boundary point k = (1, 0, 0) they have no splitting that is linear in k, or one with a coefficient under 0.05 eV Å."]}, "run_times": {"this_property": ["r²SCAN single point, 2 runs (10 atoms): 11 s (32 k-points) and 26 s (160 k-points) on 4 vCPUs (Intel Xeon).", "r²SCAN single point with band energies, 2 runs (10 atoms, 32 k-points): 13 s (bands at 46 k-points) and 13 s (bands at 41 k-points) on 4 vCPUs (AMD EPYC).", "r²SCAN+SOC single point with band energies (10 atoms, 32 k-points, with a search for the band edges over many further k-points): 17 s on 16 vCPUs (AMD EPYC).", "Together these used 8.7 vCPU-minutes."]}}